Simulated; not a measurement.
{"material": "amorphous SiO₂/largely crystalline HfO₂ with an oxide layer of 75% Y and 25% Sc", "family": "dipole layers between amorphous silica and largely crystalline hafnia", "design": {"dopant": "Y", "codopant": "Sc", "share": 25}, "added_cations_1e14_per_cm2": {"Sc": 1.81, "Y": 5.44}, "method": "Learned potentials made this structure. NEP89 quenched the two films, and PET-MAD relaxed them, and then, with every mass set to 25 u, melted the middle of the stack at 5000 K, held it at 3200 K for 4.5 ps, cooled it to 1400 K in 9 ps and then to 100 K, and relaxed it. r²SCAN at 500 eV (PAW, Γ point, dipole correction) then relaxed it for up to 12 steps, towards 0.12 eV/Å. Atoms tagged 0 stayed where the potentials put them, and those tagged 2 moved as one body. The undoped stacks' and crystalline oxides' values were calculated beforehand in the DFT code, with the same PAW files. A threshold shift is the vacuum step of a blank, which is the same stack with a layer of HfO₂, less this stack's.", "check_against_measurements": "This method missed its check: for six elements, differences between mean shifts were 0.32 V off, where 0.25 was allowed and predicting no change gives 0.44. That supports a large change's direction, and not its size. The other quantities are unchecked. Measured with Sc alone, in other stacks: −0.05 V for a whole film of its oxide, with fixed charge taken out (Adachi et al., ECS Transactions 11(4), 157, 2007). Measured with Y alone, in other stacks: −0.14 V for 0.1 nm of its oxide, and −0.22 V for 0.7 nm (Zheng et al., IEEE Transactions on Electron Devices, 2022).", "limits": "There is no silicon channel, gate metal or fixed charge, and the layer was put at the interface by hand. The potentials have no explicit long-range electrostatics. PET-MAD's energies favour large dipoles more than r²SCAN's do, so it probably exaggerates differences between layers. The slab's free faces can set its gap. The melt's height is fixed by an assumed volume for each oxide, which the added thickness mostly repeats.", "note": "This is one small glass. Its step scatters from glass to glass by 0.6 to 1.2 V, depending on the layer, so only the mean of many is a prediction. A state's shares are as the DFT code divides it among the atoms, and another division would give other shares.", "zero_of_the_shifts": "The blank only adds HfO₂ to HfO₂, which should shift nothing, yet its vacuum step lies 0.26 ± 0.05 V from that of the stack with no layer, for an unknown cause. So the zero of these shifts is unsure by about that much, and those from the blank were mostly more negative than the measured ones.", "threshold_shift_of_all_cells_V": {"mean": -0.371, "standard_error": 0.071, "cells": 128, "mean_from_the_stack_with_no_layer": -0.106}, "r2SCAN": {"vacuum_step_hafnia_less_silica_eV": -1.309, "slab_gap_eV": 4.127, "highest_filled_state_shares": {"O": 0.95, "Si": 0.0, "Hf": 0.04, "Y": 0.0, "Sc": 0.0}, "lowest_empty_state_shares": {"O": 0.39, "Si": 0.0, "Hf": 0.54, "Y": 0.0, "Sc": 0.06}, "threshold_shift_V": -0.06, "largest_force_left_eV_per_angstrom": 0.072, "dopants": {"Sc": {"effective_coordination_number": 4.47, "oxygen_bond_angstrom": 2.046, "share_of_its_oxygens_on_Si": 0.22, "share_of_its_oxygens_on_Hf": 0.78}, "Y": {"effective_coordination_number": 5.81, "oxygen_bond_angstrom": 2.289, "share_of_its_oxygens_on_Si": 0.5, "share_of_its_oxygens_on_Hf": 0.53}}, "Si_O_Si_bridges": 40, "oxygens_on_one_Si": 16, "O_O_bonds": 0}, "structure_from_the_learned_potentials": {"cell_angstrom": [10.5, 10.5, 29.0], "elements": "O O Si O O O O Si Si O O Si O O O Si O O Si Si Si O O Si O O O Si O O Si Si O O O O O Si Si O O O Si Si O O Si O O Si O O O O O O O O O Si O Si Si O O O O Si Si O O Si Hf O O O Hf Hf O O O Hf O Hf O Hf Hf O O Hf Hf O O O O Hf O O O O Hf Hf O Hf Hf O O O O O O O O O Hf Hf Hf Hf O O O O O Hf O O Hf O O O O Hf O O O Hf Hf O O O Hf O O O Y O O O O Sc O O Y O O O O O Y O Y Sc Y Y", "tags": "10001011101011000110110111110011001110110101000100010101111001010000100011221212111121222222212221121212211211221112122212211111111212221122122111111111111111111111", "positions_angstrom": [[9.728, 2.059, 11.159], [0.514, 7.755, 8.126], [7.578, 5.099, 6.164], [5.448, 2.96, 7.518], [3.196, 0.249, 11.103], [6.96, 9.418, 5.947], [9.117, 8.164, 11.856], [0.126, 2.812, 12.353], [2.645, 0.55, 9.571], [1.35, 4.02, 5.58], [7.918, 0.125, 17.635], [0.034, 3.964, 6.564], [1.284, 1.409, 9.701], [3.62, 8.265, 11.949], [3.249, 5.728, 5.81], [6.077, 6.374, 8.418], [7.47, 6.648, 5.59], [9.742, 6.427, 9.734], [10.283, 0.899, 10.135], [3.808, 7.034, 6.574], [5.297, 3.147, 11.03], [9.456, 3.086, 13.424], [5.039, 7.69, 5.745], [6.536, 5.562, 14.279], [0.494, 6.441, 12.037], [7.847, 0.284, 10.817], [5.824, 1.682, 10.599], [6.831, 5.535, 11.401], [6.71, 7.757, 7.851], [0.316, 5.029, 7.756], [6.51, 0.314, 9.95], [10.045, 9.419, 12.28], [4.504, 6.445, 7.948], [2.979, 3.756, 7.651], [1.168, 1.771, 13.027], [0.116, 10.004, 10.877], [8.395, 5.706, 11.738], [4.164, 3.02, 8.475], [9.551, 6.718, 11.306], [6.566, 9.581, 15.769], [4.05, 3.232, 5.327], [1.76, 5.833, 9.797], [5.555, 2.891, 5.912], [7.961, 10.402, 15.971], [9.461, 0.794, 8.758], [3.743, 1.508, 8.884], [9.966, 0.881, 7.229], [5.478, 9.638, 10.484], [0.534, 10.145, 6.916], [2.902, 4.169, 6.06], [2.411, 9.718, 8.655], [6.284, 6.232, 10.037], [6.595, 4.036, 5.4], [4.472, 3.107, 12.369], [0.008, 2.388, 6.952], [9.23, 9.397, 15.663], [4.747, 10.345, 13.114], [2.85, 5.62, 12.346], [0.749, 9.038, 13.327], [0.559, 6.25, 8.767], [9.084, 4.483, 5.998], [4.351, 9.624, 11.674], [1.488, 8.949, 7.57], [4.49, 3.85, 9.815], [8.576, 0.774, 6.418], [6.12, 1.372, 5.737], [6.996, 5.216, 7.7], [7.029, 0.372, 6.673], [1.64, 5.388, 11.381], [2.605, 8.134, 6.684], [6.599, 0.377, 8.298], [6.583, 7.89, 6.227], [1.305, 0.242, 19.588], [2.646, 9.322, 20.055], [6.365, 5.53, 23.665], [1.446, 0.282, 21.859], [3.559, 3.71, 19.287], [2.557, 9.028, 22.14], [4.97, 10.406, 17.53], [9.223, 3.78, 21.66], [6.731, 3.512, 17.159], [4.574, 10.348, 15.496], [2.596, 0.672, 15.233], [10.15, 3.834, 19.614], [3.922, 2.031, 23.629], [1.081, 5.797, 17.323], [10.47, 0.278, 23.246], [3.976, 0.282, 21.665], [9.171, 2.031, 23.62], [2.56, 2.031, 22.149], [7.807, 5.529, 22.137], [9.17, 5.534, 23.616], [6.366, 9.024, 23.665], [0.129, 7.53, 17.363], [1.114, 2.03, 23.673], [5.221, 0.276, 23.25], [3.973, 3.778, 21.665], [8.927, 3.556, 18.188], [8.157, 1.28, 15.173], [6.692, 3.777, 21.858], [9.054, 7.323, 16.065], [5.22, 7.276, 23.243], [3.795, 8.445, 15.135], [5.221, 3.777, 23.25], [7.808, 2.028, 22.142], [9.916, 5.41, 16.114], [3.721, 3.483, 17.178], [1.443, 3.779, 21.859], [7.996, 5.291, 19.991], [5.122, 2.276, 19.362], [9.22, 7.278, 21.653], [6.693, 0.278, 21.855], [2.864, 5.483, 20.112], [5.16, 9.0, 19.663], [4.226, 0.393, 19.417], [10.468, 3.779, 23.248], [3.965, 6.829, 16.224], [2.557, 5.531, 22.143], [1.112, 5.532, 23.667], [9.224, 0.283, 21.658], [6.722, 3.907, 11.271], [3.971, 7.277, 21.659], [6.365, 2.026, 23.669], [6.451, 8.971, 18.115], [7.776, 9.159, 19.901], [4.953, 1.736, 14.973], [8.76, 0.429, 19.475], [10.406, 1.717, 19.64], [2.491, 0.607, 18.043], [2.687, 1.906, 20.104], [2.196, 6.166, 15.55], [10.468, 7.279, 23.24], [10.284, 9.563, 19.243], [1.44, 7.28, 21.848], [3.923, 9.027, 23.615], [7.807, 9.028, 22.135], [6.901, 3.757, 19.118], [5.141, 5.535, 15.207], [6.691, 7.278, 21.848], [1.114, 9.026, 23.665], [4.229, 6.919, 19.496], [9.172, 9.03, 23.61], [3.921, 5.532, 23.62], [7.732, 2.076, 20.051], [7.862, 1.656, 12.595], [0.939, 3.936, 11.54], [0.196, 5.711, 19.245], [7.965, 7.606, 17.653], [6.996, 4.012, 14.485], [2.081, 2.197, 16.865], [5.308, 7.37, 17.696], [2.884, 6.758, 17.974], [9.401, 7.433, 19.362], [0.285, 2.162, 16.091], [7.615, 6.601, 14.864], [9.252, 0.07, 13.089], [1.468, 3.744, 18.33], [5.204, 5.076, 19.265], [0.298, 0.464, 14.716], [6.073, 5.98, 12.764], [8.831, 3.412, 15.892], [5.329, 3.469, 15.854], [2.35, 7.427, 13.414], [3.34, 1.57, 13.179]]}, "structure_after_r2SCAN": {"cell_angstrom": [10.5, 10.5, 29.0], "elements": "O O Si O O O O Si Si O O Si O O O Si O O Si Si Si O O Si O O O Si O O Si Si O O O O O Si Si O O O Si Si O O Si O O Si O O O O O O O O O Si O Si Si O O O O Si Si O O Si Hf O O O Hf Hf O O O Hf O Hf O Hf Hf O O Hf Hf O O O O Hf O O O O Hf Hf O Hf Hf O O O O O O O O O Hf Hf Hf Hf O O O O O Hf O O Hf O O O O Hf O O O Hf Hf O O O Hf O O O Y O O O O Sc O O Y O O O O O Y O Y Sc Y Y", "tags": "10001011101011000110110111110011001110110101000100010101111001010000100011221212111121222222212221121212211211221112122212211111111212221122122111111111111111111111", "positions_angstrom": [[9.711, 2.037, 11.112], [0.514, 7.755, 8.126], [7.578, 5.099, 6.164], [5.448, 2.96, 7.518], [3.174, 0.212, 11.062], [6.96, 9.418, 5.947], [9.092, 8.132, 11.783], [0.113, 2.812, 12.282], [2.638, 0.554, 9.545], [1.35, 4.02, 5.58], [7.835, 0.095, 17.389], [0.034, 3.964, 6.564], [1.289, 1.427, 9.677], [3.569, 8.192, 11.788], [3.249, 5.728, 5.81], [6.077, 6.374, 8.418], [7.47, 6.648, 5.59], [9.727, 6.389, 9.707], [10.302, 0.895, 10.108], [3.808, 7.034, 6.574], [5.308, 3.13, 11.016], [9.449, 3.112, 13.344], [5.039, 7.69, 5.745], [6.491, 5.487, 14.129], [0.486, 6.396, 11.989], [7.806, 0.254, 10.816], [5.784, 1.644, 10.603], [6.848, 5.489, 11.338], [6.71, 7.757, 7.851], [0.316, 5.029, 7.756], [6.484, 0.287, 9.937], [10.027, 9.386, 12.186], [4.504, 6.445, 7.948], [2.979, 3.756, 7.651], [1.164, 1.781, 12.944], [0.123, 9.972, 10.793], [8.398, 5.661, 11.729], [4.164, 3.02, 8.475], [9.54, 6.676, 11.274], [6.52, 9.497, 15.532], [4.05, 3.232, 5.327], [1.779, 5.854, 9.764], [5.555, 2.891, 5.912], [7.889, 10.355, 15.74], [9.461, 0.794, 8.758], [3.743, 1.508, 8.884], [9.966, 0.881, 7.229], [5.442, 9.599, 10.396], [0.534, 10.145, 6.916], [2.902, 4.169, 6.06], [2.411, 9.718, 8.655], [6.302, 6.23, 10.013], [6.595, 4.036, 5.4], [4.508, 3.115, 12.37], [0.008, 2.388, 6.952], [9.178, 9.368, 15.463], [4.718, 10.245, 13.018], [2.836, 5.538, 12.301], [0.728, 8.974, 13.221], [0.559, 6.25, 8.767], [9.084, 4.483, 5.998], [4.316, 9.549, 11.577], [1.488, 8.949, 7.57], [4.488, 3.842, 9.815], [8.576, 0.774, 6.418], [6.12, 1.372, 5.737], [6.996, 5.216, 7.7], [7.029, 0.372, 6.673], [1.636, 5.349, 11.32], [2.605, 8.134, 6.684], [6.599, 0.377, 8.298], [6.583, 7.89, 6.227], [1.246, 0.192, 19.318], [2.556, 9.26, 19.794], [6.269, 5.491, 23.395], [1.35, 0.243, 21.589], [3.485, 3.677, 19.04], [2.461, 8.99, 21.871], [4.936, 10.344, 17.312], [9.126, 3.741, 21.391], [6.683, 3.475, 16.939], [4.545, 10.253, 15.283], [2.562, 0.614, 15.05], [10.11, 3.78, 19.38], [3.826, 1.993, 23.359], [1.03, 5.755, 17.104], [10.374, 0.24, 22.976], [3.88, 0.244, 21.395], [9.075, 1.992, 23.35], [2.464, 1.993, 21.88], [7.711, 5.49, 21.867], [9.074, 5.496, 23.346], [6.27, 8.986, 23.396], [0.099, 7.501, 17.121], [1.018, 1.991, 23.403], [5.125, 0.237, 22.98], [3.877, 3.74, 21.396], [8.881, 3.522, 17.967], [8.02, 1.244, 14.948], [6.596, 3.738, 21.588], [9.014, 7.29, 15.851], [5.124, 7.238, 22.974], [3.737, 8.361, 14.968], [5.124, 3.739, 22.981], [7.712, 1.99, 21.873], [9.872, 5.373, 15.908], [3.66, 3.445, 16.926], [1.347, 3.741, 21.59], [7.889, 5.276, 19.741], [5.042, 2.232, 19.111], [9.124, 7.24, 21.384], [6.597, 0.239, 21.586], [2.777, 5.446, 19.851], [5.088, 8.953, 19.44], [4.168, 0.359, 19.165], [10.372, 3.741, 22.979], [3.92, 6.748, 16.04], [2.461, 5.492, 21.873], [1.016, 5.493, 23.397], [9.128, 0.244, 21.388], [6.753, 3.865, 11.185], [3.875, 7.238, 21.389], [6.269, 1.987, 23.4], [6.396, 8.908, 17.908], [7.71, 9.132, 19.648], [4.904, 1.65, 14.796], [8.698, 0.404, 19.212], [10.341, 1.668, 19.396], [2.448, 0.56, 17.791], [2.602, 1.867, 19.838], [2.164, 6.075, 15.346], [10.372, 7.24, 22.971], [10.208, 9.542, 18.945], [1.343, 7.241, 21.579], [3.827, 8.988, 23.346], [7.711, 8.989, 21.865], [6.829, 3.732, 18.888], [5.113, 5.452, 15.056], [6.595, 7.24, 21.578], [1.018, 8.987, 23.396], [4.153, 6.886, 19.26], [9.076, 8.991, 23.341], [3.825, 5.493, 23.351], [7.652, 2.034, 19.79], [7.838, 1.66, 12.556], [0.902, 3.914, 11.415], [0.116, 5.667, 19.011], [7.925, 7.558, 17.429], [6.956, 3.934, 14.274], [2.041, 2.162, 16.632], [5.265, 7.305, 17.489], [2.814, 6.746, 17.749], [9.366, 7.413, 19.119], [0.21, 2.078, 15.938], [7.565, 6.53, 14.699], [9.28, 0.065, 12.982], [1.416, 3.711, 18.092], [5.118, 5.028, 19.015], [0.319, 0.375, 14.594], [6.012, 5.941, 12.638], [8.794, 3.38, 15.696], [5.287, 3.387, 15.638], [2.329, 7.384, 13.301], [3.334, 1.532, 13.05]]}, "run_times": ["melt and quench of 2 cells with the learned potential PET-MAD, 64 runs (164 atoms): 2,374 to 6,176 s each on 4 vCPUs (AMD EPYC, Intel Xeon).", "r²SCAN relaxation, 128 runs (164 atoms): 116 to 1,543 s each on 16 vCPUs (AMD EPYC, Intel Xeon).", "HSE06 single point, 4 runs (164 atoms): 417 to 856 s each on 16 vCPUs (AMD EPYC, Intel Xeon)."]}